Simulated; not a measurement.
{"formula": "MnPdCu2", "space_group": "P4/mmm", "property": "magnetic ground state among collinear orders", "method": {"name": "r²SCAN", "program": "dft", "known_error": "On metals of V to Ni other than oxides and halides in our tests, it told rightly whether a magnet has a net moment or is an antiferromagnet in 82 of 96, made strong magnets' net moments 14% too large on average, and gave moments to 13 of 22 that have no magnetic order. Its competing phases and elements may have used any of our builds. Put on one zero, their energies agreed within 0.13 meV per atom in nine of ten, but about one magnetic run in fifty ended in another state."}, "notes": ["The moments are spins alone, and a site's is that within a sphere whose radius is about 0.4 of its atom's shortest bond.", "Moments that are too large can reverse the polarisation's sign, as they do in iron.", "In our tests r²SCAN made most magnetic metals' net moments too large, a few by over half. A weak moment can be several times too large, and even a large one may not be real."], "caution": "Some of these results are doubtful; see the notes after them.", "structure": {"cell": {"a": 3.755, "c": 3.75}, "sites": [["Mn", "1a", 0, 0, 0], ["Pd", "1c", 0.5, 0.5, 0], ["Cu", "2e", 0, 0.5, 0.5]], "relaxed_in": "r²SCAN", "starting_structure": "a calculated one from the Open Quantum Materials Database"}, "values": {"magnetic_order": "ferromagnetic", "kind_of_order_is_decided_in_this_method": true, "net_moment_μB_per_formula_unit": 4.7, "magnetisation_T": 1.04, "site_moments_μB": {"Mn": 4.11, "Pd": 0.24, "Cu": 0.12}, "spin_polarisation_at_fermi_level_percent": -15, "list_of_orders": [{"order": "parallel spins", "energy_meV_per_magnetic_atom": 0}, {"order": "spins opposed in 1/6 of the Mn–Mn pairs at 3.75 Å", "energy_meV_per_magnetic_atom": 17.0}, {"order": "spins opposed in 1/3 of the Mn–Mn pairs at 3.75 Å", "energy_meV_per_magnetic_atom": 24}, {"order": "spins opposed in 2/3 of the Mn–Mn pairs at 3.75 Å", "energy_meV_per_magnetic_atom": 39}, {"order": "spins opposed in all of the Mn–Mn pairs at 3.75 Å", "energy_meV_per_magnetic_atom": 93}]}, "ground_state": {"method": "r²SCAN", "program": "dft", "energy_above_hull_meV_per_atom": 57}, "notes_on_the_results": {"notes": ["By their coarse meshes of k-points, the list's energies can be several meV off.", "The polarisation is averaged over about 0.1 eV, and is negative since it favours the minority spin.", "This is the lowest state found from seven collinear starts. The list's distances and energies, per Mn, are from rougher runs with fewer k-points, on the structure relaxed from parallel spins. With the full k-points, and relaxed only where that promised a gain, the best other state of short period (spins opposed in 1/3 of the pairs at 3.75 Å) lies 17.8 meV per Mn higher. An order that turns over less often, as with two layers up and two down, or unevenly, as with one spin in four, lies closer to parallel spins, at +11.5 meV per Mn with the full k-points, but isn't counted as the best other state. The list leaves out further states, from +32 up."]}}